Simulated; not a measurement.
{"formula": "AgCdCl4", "space_group": "P2_1/c", "property": "electric field gradients and quadrupole couplings", "method": {"name": "r²SCAN+rVV10", "program": "dft", "known_error": "In our tests on 74 crystals, none a known magnet or with a U, 83 quadrupole couplings lay typically 10% from the measured ones, but small ones can be far off, and in four salts with nearly degenerate d orbitals Fe's Mössbauer splittings were mostly 1.6 to 3 times too large."}, "notes": ["The gradients are for atoms at rest. Vzz is the tensor's principal value of largest size. A coupling is the size of eQVzz/h, for the isotope's tabulated quadrupole moment Q (Stone, IAEA, INDC(NDS)-0833, 2021). A site's number counts its element's sites in the structure's order.", "The gradients are those of the magnetic state, whose order, uneven filling of the orbitals or slight distortion can give a site a gradient or an asymmetry that the structure's symmetry forbids. Where it makes a site's atoms differ, the largest is given. An NQR line leaves out the hyperfine field of that order, which would split it.", "The remaining notes are on the crystal's structure and ground state.", "Without a U, the gap in r²SCAN+rVV10 of a compound with moments on an open d shell can be several times too narrow.", "r²SCAN+rVV10 can choose the wrong magnetic order, or give one to a crystal that really has none."], "structure": {"cell": {"a": 6.466, "b": 3.884, "c": 12.987, "beta": 118.08}, "sites": [["Ag", "2a", 0, 0, 0], ["Cd", "2d", 0.5, 0, 0.5], ["Cl", "4e", 0.2028, 0.0036, 0.8773], ["Cl", "4e", 0.2954, 0.5803, 0.1285]], "relaxed_in": "r²SCAN+rVV10", "starting_structure": "a calculated one from the Alexandria database"}, "values": {"sites": {"Ag": {"Vzz_1e21_V_per_m2": -8.36, "asymmetry": 0.16}, "Cd": {"Vzz_1e21_V_per_m2": -5.06, "asymmetry": 0.56}, "Cl1": {"Vzz_1e21_V_per_m2": 7.18, "asymmetry": 0.52, "Vzz_axis": "towards a neighbouring Ag", "isotope": "35Cl", "quadrupole_coupling_size_MHz": 14.2, "highest_NQR_line_MHz": 7.4}, "Cl2": {"Vzz_1e21_V_per_m2": 10.6, "asymmetry": 0.79, "Vzz_axis": "towards a neighbouring Ag", "isotope": "35Cl", "quadrupole_coupling_size_MHz": 20.9, "highest_NQR_line_MHz": 11.5}}}, "ground_state": {"method": "r²SCAN+rVV10", "program": "dft", "energy_above_hull_meV_per_atom": 17, "magnetic_order": "antiferromagnetic"}, "notes_on_the_results": {"notes": ["By Löwdin's projections, Cl1's p orbital along the axis of Vzz holds 1.76 electrons, and the two across it 1.89 each on average; Cl2's p orbital along the axis of Vzz holds 1.73 electrons, and the two across it 1.90 each on average. These counts move charge from anions to cations, so they compare only between sites with like neighbours, and to about 0.03 electron. In our tests an imbalance of under 0.2 electron followed the gradient poorly."]}, "run_times": {"this_property": ["r²SCAN+rVV10 single point with electric field gradients (24 atoms, 84 k-points, spin-polarised): 66 s on 16 vCPUs (Intel Xeon).", "r²SCAN+rVV10 single point (24 atoms, 84 k-points, spin-polarised): 23 s on 16 vCPUs (AMD EPYC).", "Together these used 24 vCPU-minutes."]}}